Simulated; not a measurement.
{"formula": "ZnAu2F8", "space_group": "P2_1/c", "property": "point defect", "of": {"defect": "O on F's site", "site": ["F", "4e", 0.0674, 0.1004, 0.1914]}, "method": {"name": "r²SCAN supercell at one k-point, searched from several starting structures in PBEsol, corrected for its size, and set against HSE06's band edges", "program": "VASP 6.6.1, with our DFT code for the band edges and the permittivity, our DFT code for the search for higher spins, and pydefect 0.10.1 for the correction", "known_error": "Twenty-four acceptors' levels were 0.26 eV from measured ones on average, and mostly too deep; formation energies were 0.5 eV off for Schottky and Frenkel pairs, nearly all in halides, and a like calculation of neutral oxygen vacancies was 0.8 eV off."}, "notes": ["F₂ and O₂ are taken as no richer than at 1000 K and 1 bar, and all else is at 0 K.", "The remaining notes are on the crystal's structure and ground state.", "In our tests on compounds of Rh, Ir, Pd, Pt or Au with oxygen or a halogen, the gap in r²SCAN was typically 30 to 50% narrower than HSE06's, which may itself be too wide."], "caution": "Some of these results are doubtful; see the notes after them.", "values": {"host_band_gap_eV": 3.92, "stable_charges": null, "transition_levels": [{"charges": "0/-1", "above_valence_band_eV": 3.16, "below_conduction_band_eV": 0.76}], "formation_energy_with_fermi_level_at_valence_band_top_eV": {"0": 2.02, "-1": 5.17}, "formation_energy_with_fermi_level_in_mid_gap_eV": 2.02, "growth_for_these_energies": {"favours_the_defect": "most", "chemical_potentials_from_elements_at_0_K_eV": {"O": -1.1, "F": -1.6}, "in_equilibrium_with": ["elemental Au", "O₂ gas at 1000 K and 1 bar", "solid ZnF₂ from the Materials Project"]}, "unpaired_electrons": {"0": 1, "-1": 0}, "capture_of_a_carrier": {"charge_before": -1, "captures": "hole", "zero_phonon_line_eV": 3.16, "relaxation_energy_eV": 0.61, "mean_phonon_energy_meV": 48, "huang_rhys_factor": 12.7, "classical_barrier_to_nonradiative_capture_eV": 2.67, "emission_peak_if_radiative_eV": 2.55, "emission_width_at_300_K_eV": 0.47}}, "structure": {"cell": {"a": 5.517, "b": 5.509, "c": 10.777, "beta": 109.73}, "sites": [["Zn", "2a", 0, 0, 0], ["Au", "4e", 0.3673, 0.2057, 0.3367], ["F", "4e", 0.0674, 0.1004, 0.1914], ["F", "4e", 0.1657, 0.2052, 0.4561], ["F", "4e", 0.329, 0.6902, 0.5199], ["F", "4e", 0.4357, 0.7006, 0.2783]], "relaxed_in": "r²SCAN", "starting_structure": "a measured one from the Crystallography Open Database"}, "ground_state": {"method": "r²SCAN", "program": "our DFT code", "energy_above_hull_meV_per_atom": 0, "magnetic_order": "none"}, "notes_on_the_results": {"notes": ["Charges from +1 to −1 were calculated, in a supercell of 88 atoms whose images lie 11.0 Å apart. There, at one mean-value k-point, away from Γ, VASP relaxed 13 defect structures with PBEsol, and then, with r²SCAN, the best at each charge that the defect held. A relaxation stops, often at its first step in the second functional, once it is predicted to gain under 4 meV more in the first or 8 meV in the second, and that gain is counted. One that runs out of steps may have up to 50 meV left. The size correction (after Kumagai and Oba) uses a static permittivity of 4.1 to 6.7 by axis. Of three sites it is on the one that is lowest at a charge of −1, by 0.06 and 0.67 eV in PBEsol. Its other charges were started only there, and on another site its levels may differ. Of the four sites that F has, only three were calculated.", "Aligned by the mean electrostatic potential, HSE06's valence-band top lies 1.06 eV below r²SCAN's, and its conduction-band bottom 0.64 eV above r²SCAN's, whose gap is 2.21 eV with the supercell's settings. These values leave out spin–orbit coupling, which narrows the ground state's gap by 0.09 eV. Unless it is said below, a deep level stays put while those edges move, so its depth changes by that edge's shift.", "It isn't known whether the defect can turn positive.", "At a charge of −1, it has 1 Zn at 1.89 Å and 1 Au at 1.91 Å, where F had 1 Au at 1.94 Å and 1 Zn at 2.04 Å. At a charge of 0, with one unpaired electron and 82% of the atoms' spin on one O, it has 1 Au at 1.89 Å and 1 Zn at 2.02 Å, where F had 1 Au at 1.94 Å and 1 Zn at 2.04 Å.", "Where a closed shell's last filled and first empty orbitals lay close in energy and were at least partly localised, our DFT code relaxed it in r²SCAN both without spin and as a triplet. For the charge of −1, where they lay 0.30 eV apart, the triplet puts an electron into the conduction band, and so isn't counted as a state of the defect; its total energy is 0.62 eV higher than the closed shell's. No state with opposed spins and no net moment was sought.", "At a charge of −1 the defect can capture a hole from the valence-band top, which frees 3.16 eV. The atoms then move, by 3.7 amu^½ Å in mass-weighted distance, and give 0.61 eV to phonons, so the emission peaks at 2.55 eV. Of that relaxation, 0.27 eV is the correction for the cell's size, mostly for the ions' polarisation beyond it. The motion and its forces are only those within the cell. By the forces that set off that motion, the phonons' mean energy is 48 meV, and so the Huang–Rhys factor is 13. That makes the band 0.40 eV wide at half its height in the cold, and 0.47 eV at 300 K. The two states' parabolas cross 2.7 eV up, which is the classical barrier to capture without light. Any error in HSE06's gap passes into these energies. Stiff modes rule the phonons' mean energy, so the Huang–Rhys factor is a lower bound. The hole is taken from its band's edge, though by this method it first traps itself in this crystal, by 0.55 eV, which would lower the zero-phonon line by as much. In our tests in GaN, this method's emission peaks were 0.15 to 0.9 eV too low.", "This method gives each carrier all of its band edge's move from r²SCAN to HSE06, or none of it, though a carrier may really take a part. Carriers in a wide orbital are given all of it, which raises the calculated state by 1.1 eV at a charge of +1, and may be too much. So the energy at a charge of +1 turns on that, and isn't settled. That leaves the list of stable charges unsettled.", "A second hole may bond this O to a neighbouring anion, and the search began from few such forms, if any. In our runs most acceptors of this kind with so deep a level also had a stable positive charge, so one may have been missed here, with its level.", "By this method, the last electron at a charge of −1 is bound hardly more deeply, if at all, than one that traps itself in the perfect crystal, which gains 0.80 eV with its self-interaction avoided. So it may belong or pass to the host, and that charge may not be stable. Only the nearest neighbours are listed, so longer bonds may be left out. HSE06 often makes so wide a gap too narrow, by a few tenths of an eV or, in the widest, by over 2 eV, so levels may lie further from one edge or both than is given, and one just inside the true gap may be missed. The edges' error also passes into the formation energies of charged states, and of those with a shallow or localised carrier.", "With two or more holes, this defect may have a lower structure than the search found, since the atoms around it can then bond or move in more ways than were tried. So the values that this is likeliest to change aren't given, and the others are for the structures that were found.", "The remaining notes are on the crystal's structure and ground state.", "Learned potentials relaxed some other structures of this formula and put them higher, and DFT didn't calculate them, so one may still be lower."]}, "run_times": {"this_property": ["Our DFT code, r²SCAN single point (22 atoms, 36 k-points): 16 s on 4 vCPUs (AMD EPYC).", "Our DFT code, HSE06 single point with band energies (22 atoms, 32 k-points, bands at 1 k-point): 2.0 min on 16 vCPUs (AMD EPYC).", "Our DFT code, r²SCAN single point with band energies (22 atoms, 72 k-points, bands at 4 k-points): 27 s on 4 vCPUs (AMD EPYC).", "Our DFT code, r²SCAN DFPT Γ-point phonons, permittivity and Born charges with their ground state (22 atoms, 48 k-points, further k-points of its own for the field's response): 1.8 min on 16 vCPUs (AMD EPYC).", "pydefect, finite-size charge corrections, 14 runs: 2 to 3 s each on 4 vCPUs, summing to 35 s.", "Our DFT code, r²SCAN relaxation of a supercell's atoms, to compare its spins, 2 runs (88 atoms, 1 k-point): 6.5 min (3 steps) and 28 min (spin-polarised, 6 steps) on 4 vCPUs (Intel Xeon).", "Its runs, timed or not, include those on the perfect crystal, and any on an element, but not those behind its hull of competing phases."]}}